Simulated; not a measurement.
{"formula": "Rb2Cr2SnSe6", "space_group": "C2/m", "property": "electric field gradients and quadrupole couplings", "method": {"name": "r²SCAN+rVV10", "program": "dft", "known_error": "In our tests on 74 crystals, none a known magnet or with a U, 83 quadrupole couplings lay typically 10% from the measured ones, but small ones can be far off, and in four salts with nearly degenerate d orbitals Fe's Mössbauer splittings were mostly 1.6 to 3 times too large."}, "notes": ["The gradients are for atoms at rest. Vzz is the tensor's principal value of largest size. A coupling is the size of eQVzz/h, for the isotope's tabulated quadrupole moment Q (Stone, IAEA, INDC(NDS)-0833, 2021). A site's number counts its element's sites in the structure's order.", "Spin–orbit coupling is left out, which can move the gradients at and beside Sn. In our tests it moved some heavy elements' by next to nothing, and Bi's in Bi₂Se₃ by over half.", "The gradients are those of the magnetic state, whose order, uneven filling of the orbitals or slight distortion can give a site a gradient or an asymmetry that the structure's symmetry forbids. Where it makes a site's atoms differ, the largest is given. An NQR line leaves out the hyperfine field of that order, which would split it.", "The remaining notes are on the crystal's structure and ground state.", "Without a U, the gap in r²SCAN+rVV10 of a compound with moments on an open d shell can be several times too narrow.", "With spin–orbit coupling a gap in r²SCAN+rVV10 is usually too narrow, so it needn't be nearer the real one than the gap without.", "r²SCAN+rVV10 can choose the wrong magnetic order, or give one to a crystal that really has none."], "caution": "Some of these results are doubtful; see the notes after them.", "structure": {"cell": {"a": 6.55, "b": 11.389, "c": 8.28, "beta": 104.57}, "sites": [["Rb", "4g", 0, 0.1631, 0], ["Cr", "4h", 0, 0.3325, 0.5], ["Sn", "2c", 0, 0, 0.5], ["Se", "4i", 0.2937, 0, 0.3215], ["Se", "8j", 0.2322, 0.1741, 0.6767]], "relaxed_in": "r²SCAN+rVV10", "starting_structure": "a calculated one from the Alexandria database"}, "values": {"sites": {"Rb": {"Vzz_1e21_V_per_m2": -6.79, "asymmetry": 0.16, "Vzz_axis": "at 39° to its shortest bond (to Se)", "isotope": "87Rb", "quadrupole_coupling_size_MHz": 21.9, "highest_NQR_line_MHz": 11.0}, "Cr": {"Vzz_1e21_V_per_m2": 0.35, "asymmetry": 0.88, "isotope": "53Cr", "quadrupole_coupling_size_MHz": 1.28, "highest_NQR_line_MHz": 0.721}, "Sn": {"Vzz_1e21_V_per_m2": -1.83, "asymmetry": 0.34}, "Se1": {"Vzz_1e21_V_per_m2": 11.8, "asymmetry": 0.54}, "Se2": {"Vzz_1e21_V_per_m2": 10.1, "asymmetry": 0.63}}}, "ground_state": {"method": "r²SCAN+rVV10", "program": "dft", "energy_above_hull_meV_per_atom": 8, "magnetic_order": "antiferromagnetic"}, "notes_on_the_results": {"notes": ["Where the asymmetry is near 1, Vzz's sign and axis say little.", "The remaining notes are on the crystal's structure and ground state.", "The ground state's band edges weren't searched for again with spin–orbit coupling, so its gap with that may be too wide."]}, "run_times": {"this_property": ["r²SCAN+rVV10 single point with electric field gradients (22 atoms, 72 k-points, spin-polarised): 1.7 min on 16 vCPUs (Intel Xeon)."]}}